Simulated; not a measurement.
{"formula": "ScSeS", "space_group": "P2_1", "property": "Bader charges", "method": {"name": "r²SCAN, with Bader's analysis of the density", "program": "our DFT code", "known_error": "In our tests on over 100 crystals, our DFT code's and VASP's mean charges of an element differed by 0.01 e in the median, and by about 0.3 e at most, in perchlorates, where our DFT code's match a calculation with all the electrons."}, "notes": ["A Bader charge is not an oxidation state: in a salt it's usually smaller, and in an alloy it also counts how the atoms share the space.", "Our own script averages the atoms' charges, and gives any maximum of the density on a bond between two like atoms of a non-metal or metalloid to those atoms.", "Electrons between the atoms, as in an electride, count as an atom's unless the density has a maximum there."], "caution": "The crystal's structure or ground state is in some doubt; see the notes after the results.", "values": {"mean_charges_e": {"Sc": 1.84, "Se": -0.63, "S": -1.21}, "mean_basin_volumes_Å3": {"Sc": 10.6, "Se": 26.9, "S": 25.1}}, "structure": {"cell": {"a": 3.865, "b": 5.033, "c": 6.613, "beta": 103.1}, "sites": [["Sc", "2a", 0.2044, 0, 0.3141], ["Se", "2a", 0.423, 0.2972, 0.9784], ["S", "2a", 0.2063, 0.4998, 0.4304]], "relaxed_in": "r²SCAN", "starting_structure": "a calculated one from the Alexandria database"}, "ground_state": {"method": "r²SCAN", "program": "our DFT code", "energy_above_hull_meV_per_atom": 119, "magnetic_order": "none"}, "notes_on_the_results": {"notes": ["The remaining notes are on the crystal's structure and ground state.", "The ground state's bands, in r²SCAN, touch or overlap only slightly, and that functional can close a real gap."]}, "run_times": {"this_property": ["Our DFT code, r²SCAN single point with Bader charges (6 atoms, 728 k-points): 48 s on 4 vCPUs (AMD EPYC)."]}}